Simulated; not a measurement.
{"material": "amorphous Sb₃₁Ge₈Te₃₁Se₃₀", "family": "selector and phase-change alloys", "design": {"base": "Te", "second": "Ge", "second_percent": 8, "third": "Se", "third_percent": 30, "fourth": "Sb", "fourth_percent": 31}, "nominal_atomic_percent": {"Ge": 8.0, "Sb": 31.0, "Se": 30.0, "Te": 31.0}, "method": "One cell of this glass, which learned potentials quenched from the melt and DFT then relaxed. One cell's values scatter about the glass's. The melts were cooled under a load, which was chosen to bring six trial glasses near their measured densities. So fast a quench leaves more disorder than a real glass has, and the composition may really crystallise or unmix. VASP then calculated the cells in r²SCAN+rVV10 at one k-point, without spin. A cell counts as relaxed if no force is over 0.15 eV/Å. A learned potential proposes how the ions follow a strain or a field, and directions in which it slides are pinned. That can leave one cell's modulus a fifth too high. The moduli are Voigt's averages, an upper bound. Neighbours are counted within 0.4 Å of the sum of their covalent radii but not across four-membered rings, and their means are over the atoms. The mean bond length averages each kind of bond's median. The formation energy is from the elements' crystals and molecules, whose runs had their own cutoff and k-meshes, with no correction. The electrons' responses are plain r²SCAN's. The spectrum is of independent electrons on a finer mesh, with the empty bands raised by HSE06's shift. Tauc's line is fitted where α is 100,000 to 400,000 per cm. The index is at 1550 nm, from that spectrum alone. The index leaves out the defects' absorption, below the Tauc gap or under 0.25 eV in r²SCAN. A nearly gapless cell's index can be a fifth from the others'.", "check_against_measurements": {"summary": "Against measurements on chalcogenide films and glasses, this method's mean error, and its root-mean-square error in a change, were: density 3% low and 4% (32 cases, and 1 with no value); Young's modulus 14% low and 20% (32 cases); index 7% high and 11% (18 cases); dielectric constant κ 4% high and 24% (8 cases, and 2 with no value); Tauc gap 22% low and 29% (27 cases). Over amorphous materials of all sorts, they were 1% high and 2% for 50 bond lengths, and 1% high and 13% for 53 coordination numbers. Between like materials the Tauc gap did no better than predicting no change. There were too few cases to judge dielectric constant κ. No formation energy or thermal conductivity was compared.", "properties": {"density": {"bar": "met", "least_change_taken_as_resolved": "10%"}, "Young's modulus": {"bar": "missed, with an error in a change of 20%, against a bar of 13% and 44% for predicting no change", "least_change_taken_as_resolved": "22%"}, "refractive index": {"bar": "missed, with an error in a change of 11%, against a bar of 3.5% and 22% for predicting no change", "least_change_taken_as_resolved": "13%"}, "mean bond length": {"bar": "missed, with an error in a change of 2.7% among films, against a bar of 2% and 22% for predicting no change", "least_change_taken_as_resolved": "4%"}, "mean coordination number": {"bar": "missed, with an error in a change of 13% (15% among films), against a bar of 10% and 69% for predicting no change", "least_change_taken_as_resolved": "17%"}}, "failed": {"Tauc gap, between like materials": "an error in a change of 29%, against a bar of 9% and 24% for predicting no change"}}, "atoms_in_the_cell": {"Ge": 8, "Sb": 30, "Se": 29, "Te": 30}, "density_g_per_cm3": 5.499, "youngs_modulus_gpa": 23.669, "mean_coordination": 2.598, "mean_bond_length_angstrom": 2.711, "formation_energy_ev_per_atom": -0.111, "static_dielectric_constant": 37.255, "refractive_index": 3.833, "tauc_gap_ev": 1.024, "bulk_modulus_gpa": 18.056, "shear_modulus_gpa": 9.235, "electronic_dielectric_constant": 13.028, "hse06_gap_between_levels_at_gamma_ev": 1.203, "failures": [], "structure_from_the_learned_potential": {"cubic_cell_side_angstrom": 14.558, "positions_angstrom": {"Ge": [[11.353, 6.274, 0.107], [12.752, 5.847, 5.04], [1.044, 1.162, 5.502], [3.606, 13.996, 13.762], [3.271, 3.497, 0.05], [2.954, 9.239, 1.467], [0.417, 7.883, 10.421], [6.683, 0.427, 4.59]], "Sb": [[9.43, 7.478, 2.934], [5.624, 9.499, 13.085], [4.762, 8.699, 9.29], [6.532, 8.126, 6.007], [11.061, 9.183, 12.559], [2.355, 13.77, 4.242], [14.248, 9.384, 8.23], [12.499, 2.942, 7.511], [9.073, 12.774, 13.827], [0.497, 5.636, 13.113], [12.881, 0.609, 14.309], [1.941, 7.061, 5.585], [9.34, 2.357, 9.601], [0.181, 3.661, 2.559], [9.45, 14.484, 2.229], [10.136, 10.981, 8.604], [9.471, 5.46, 6.51], [13.062, 13.7, 3.378], [0.654, 11.84, 1.401], [6.788, 10.613, 2.334], [12.789, 13.791, 8.414], [4.442, 0.833, 7.766], [13.637, 11.266, 11.745], [5.296, 12.855, 10.731], [5.411, 6.679, 1.792], [5.526, 11.77, 6.299], [6.311, 5.16, 9.333], [6.455, 1.918, 12.201], [6.68, 3.262, 1.192], [2.371, 4.609, 9.006]], "Se": [[10.235, 6.746, 12.611], [6.467, 7.851, 11.276], [2.251, 5.014, 1.59], [7.758, 0.349, 10.579], [10.635, 1.084, 7.479], [4.452, 3.461, 10.062], [3.481, 12.974, 7.409], [11.101, 7.535, 5.283], [8.22, 1.906, 14.186], [5.206, 4.569, 13.747], [11.671, 3.765, 5.038], [5.862, 13.033, 13.295], [11.989, 11.562, 6.916], [0.194, 8.985, 12.524], [8.272, 7.459, 7.813], [11.638, 1.562, 1.804], [6.557, 13.539, 2.732], [9.109, 11.204, 1.359], [13.017, 4.596, 14.338], [4.17, 8.381, 3.371], [13.288, 0.721, 5.437], [7.357, 8.196, 0.938], [0.647, 9.073, 1.491], [13.982, 6.142, 3.073], [6.556, 10.57, 8.325], [1.226, 0.191, 2.082], [1.414, 3.418, 4.828], [3.759, 7.859, 14.228], [13.815, 5.798, 10.805]], "Te": [[8.245, 10.069, 4.726], [9.85, 4.943, 1.738], [1.621, 1.47, 8.033], [4.4, 1.458, 1.267], [7.922, 4.313, 11.522], [11.489, 8.734, 9.686], [11.042, 5.0, 8.864], [11.678, 8.572, 1.235], [0.306, 11.824, 4.721], [2.831, 6.862, 10.765], [10.954, 12.992, 10.393], [3.554, 10.502, 11.199], [2.455, 9.425, 7.054], [7.504, 3.245, 7.55], [0.562, 11.877, 9.404], [7.393, 13.834, 6.815], [7.052, 5.895, 4.288], [11.348, 1.813, 12.186], [3.326, 0.242, 11.122], [14.27, 6.183, 7.192], [3.948, 5.43, 6.794], [8.61, 10.613, 12.002], [1.483, 2.956, 12.784], [3.49, 11.772, 1.547], [13.474, 1.597, 10.432], [10.478, 13.086, 4.432], [11.869, 12.498, 14.488], [8.45, 2.143, 3.752], [4.536, 1.8, 5.038], [0.967, 12.792, 13.205]]}}, "structure_relaxed_by_dft": {"cubic_cell_side_angstrom": 14.622, "positions_angstrom": {"Ge": [[11.438, 6.332, 0.121], [12.813, 5.913, 5.106], [1.115, 1.202, 5.562], [3.621, 13.978, 13.882], [3.3, 3.503, 0.045], [2.997, 9.258, 1.504], [0.249, 7.849, 10.473], [6.779, 0.4, 4.611]], "Sb": [[9.356, 7.52, 2.888], [5.773, 9.472, 13.074], [4.748, 8.694, 9.311], [6.603, 8.192, 6.022], [11.115, 9.275, 12.643], [2.432, 13.864, 4.282], [14.181, 9.414, 8.279], [12.544, 2.925, 7.503], [8.931, 12.914, 13.824], [0.54, 5.607, 13.15], [12.843, 0.763, 14.304], [1.962, 7.136, 5.629], [9.35, 2.334, 9.565], [0.228, 3.768, 2.632], [9.619, 14.554, 2.187], [10.177, 11.027, 8.628], [9.515, 5.514, 6.507], [13.223, 13.778, 3.389], [0.637, 11.873, 1.458], [6.794, 10.802, 2.405], [12.826, 13.807, 8.385], [4.528, 0.869, 7.83], [13.615, 11.328, 11.919], [5.441, 12.868, 10.815], [5.421, 6.699, 1.747], [5.484, 11.804, 6.363], [6.324, 5.145, 9.364], [6.462, 1.964, 12.234], [6.764, 3.319, 1.107], [2.332, 4.671, 9.018]], "Se": [[10.419, 6.792, 12.632], [6.484, 7.792, 11.247], [2.33, 5.034, 1.614], [7.723, 0.33, 10.656], [10.714, 1.055, 7.422], [4.426, 3.504, 10.11], [3.543, 13.056, 7.579], [11.125, 7.565, 5.369], [8.264, 1.885, 14.199], [5.24, 4.609, 13.781], [11.721, 3.833, 5.065], [5.817, 12.847, 13.433], [12.035, 11.565, 6.916], [14.61, 8.905, 12.608], [8.314, 7.488, 7.844], [11.707, 1.637, 1.832], [6.576, 13.594, 2.735], [9.079, 11.297, 1.261], [13.122, 4.669, 14.491], [4.211, 8.384, 3.401], [13.408, 0.796, 5.422], [7.383, 8.24, 0.958], [0.689, 9.119, 1.454], [14.078, 6.255, 3.163], [6.575, 10.553, 8.335], [1.272, 0.185, 2.141], [1.454, 3.477, 4.901], [3.835, 7.866, 14.336], [13.872, 5.665, 10.872]], "Te": [[8.316, 10.149, 4.713], [9.868, 4.989, 1.695], [1.703, 1.494, 8.103], [4.505, 1.475, 1.19], [7.985, 4.312, 11.51], [11.503, 8.74, 9.735], [11.032, 4.928, 8.918], [11.691, 8.681, 1.175], [0.328, 11.933, 4.798], [2.735, 6.932, 10.782], [11.033, 13.045, 10.41], [3.654, 10.496, 11.275], [2.386, 9.489, 7.156], [7.492, 3.222, 7.538], [0.464, 11.875, 9.536], [7.435, 13.814, 6.821], [7.127, 5.939, 4.305], [11.303, 1.945, 12.218], [3.485, 0.205, 11.232], [14.368, 6.211, 7.233], [3.965, 5.496, 6.836], [8.61, 10.715, 11.986], [1.467, 2.893, 12.916], [3.471, 11.804, 1.623], [13.448, 1.585, 10.452], [10.623, 13.083, 4.382], [11.754, 12.753, 14.496], [8.536, 2.112, 3.748], [4.623, 1.779, 5.08], [0.988, 12.783, 13.293]]}}, "run_times": ["melt and quench on a learned NEP in LAMMPS, and an anneal on PET-MAD-S 1.6, 6 runs (97 to 103 atoms): 712 to 796 s each on 4 vCPUs (Intel Xeon).", "r²SCAN+rVV10 relaxation in VASP, 6 runs (97 to 103 atoms): 433 to 1,764 s each on 16 vCPUs (AMD EPYC, Intel Xeon).", "r²SCAN response to a field in VASP, 3 runs (97 to 103 atoms): 1,430 to 3,193 s each on 16 vCPUs (AMD EPYC, Intel Xeon).", "r²SCAN+rVV10 force constants in VASP, 3 runs (97 to 103 atoms): 511 to 898 s each on 16 vCPUs (AMD EPYC, Intel Xeon).", "r²SCAN+rVV10 elastic constants in VASP, 6 runs (97 to 103 atoms): 953 to 1,574 s each on 16 vCPUs (AMD EPYC, Intel Xeon).", "HSE06 levels in VASP, 4 runs (97 to 103 atoms): 169 to 323 s each on 16 vCPUs (AMD EPYC, Intel Xeon).", "r²SCAN optical spectrum in VASP, 4 runs (97 to 103 atoms): 345 to 745 s each on 16 vCPUs (Intel Xeon).", "r²SCAN response to a field in VASP, with no result: 137 s on 16 vCPUs (AMD EPYC)."]}